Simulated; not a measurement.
{"formula": "SrZnO2", "space_group": "P3_121", "property": "Seebeck coefficient against doping and temperature", "of": {"carriers": "holes"}, "method": {"name": "Boltzmann equation at a constant relaxation time, on r²SCAN's bands with spin–orbit coupling", "program": "The DFT code and BoltzTraP2 26.3.1", "known_error": "In our only tests with gaps over 1 eV in r²SCAN, on three oxides and TiCoSb, whose gaps reach 2.2 eV, it fell short of all 14 measured coefficients, typically by a third."}, "notes": ["BoltzTraP2 interpolated the bands from 93 k-points that symmetry leaves distinct, and misses further points near the edges by about 1 meV.", "Each mass is that of one parabolic band with as many holes and the same conductivity or Seebeck coefficient.", "The values without an axis are for grains of all orientations side by side.", "While one sign of carrier conducts, the coefficient depends on how the relaxation time changes with energy, and not on its length. The second set of values has scattering in proportion to the density of states, which in doped crystals missed measurements by more, nearly always falling short, and sometimes had the wrong sign.", "Doping only moves the Fermi level in the static crystal's bands, which is crude at 10²¹ per cm³. Phonon drag and polarons are left out, and whether the crystal can be so doped or so heated isn't calculated.", "The remaining notes are on the crystal's structure and ground state.", "The gap in r²SCAN is typically 20 to 30% too narrow, by our tests."], "caution": "Some of these results are doubtful; see the notes after them.", "structure": {"cell": {"a": 5.681, "c": 6.517}, "sites": [["Sr", "3a", 0.3485, 0, "1/3"], ["Zn", "3b", 0.4061, 0, "5/6"], ["O", "6c", 0.0986, 0.6866, 0.9464]], "relaxed_in": "r²SCAN", "starting_structure": "a calculated one from the Alexandria database"}, "values": {"net_doping_per_cm3": [1e+18, 1e+19, 1e+20, 1e+21], "seebeck_coefficient_microvolt_per_K": {"300 K": [725, 528, 334, 162], "600 K": [823, 625, 427, 234], "900 K": [867, 669, 471, 274]}, "seebeck_coefficient_with_scattering_by_density_of_states_microvolt_per_K": {"300 K": [613, 415, 228, 86], "600 K": [743, 545, 349, 166], "900 K": [815, 616, 419, 229]}, "seebeck_coefficient_by_axis_microvolt_per_K": {"a": {"300 K": [720, 523, 329, 159], "600 K": [820, 622, 424, 231], "900 K": [864, 665, 467, 270]}, "c": {"300 K": [735, 538, 344, 169], "600 K": [829, 631, 433, 239], "900 K": [874, 676, 478, 281]}}, "conductivity_over_relaxation_time_1e18_per_ohm_m_s": {"300 K": [0.0059, 0.059, 0.58, 5.4], "600 K": [0.0043, 0.043, 0.42, 4.0], "900 K": [0.0033, 0.033, 0.32, 3.1]}, "conductivity_over_relaxation_time_by_axis_1e18_per_ohm_m_s": {"a": {"300 K": [0.006, 0.06, 0.59, 5.3], "600 K": [0.0042, 0.042, 0.41, 3.9], "900 K": [0.0031, 0.031, 0.31, 3.0]}, "c": {"300 K": [0.0058, 0.058, 0.58, 5.6], "600 K": [0.0044, 0.044, 0.44, 4.2], "900 K": [0.0035, 0.035, 0.35, 3.4]}}, "fermi_level_below_the_valence_band_top_eV": {"300 K": [-0.14, -0.08, -0.02, 0.05], "600 K": [-0.36, -0.25, -0.13, 0.0], "900 K": [-0.61, -0.43, -0.25, -0.07]}, "conductivity_mass_in_electron_masses": {"300 K": [4.8, 4.8, 4.8, 5.2], "600 K": [6.6, 6.6, 6.7, 7.1], "900 K": [8.7, 8.7, 8.7, 9.1]}, "seebeck_mass_in_electron_masses": {"300 K": [6.0, 6.0, 6.2, 6.9], "600 K": [6.4, 6.4, 6.4, 6.4], "900 K": [6.0, 6.0, 6.0, 5.9]}, "highest_power_factor_over_relaxation_time_1e10_W_per_m_K2_s": {"300 K": 14, "600 K": 22, "900 K": 23}, "doping_at_that_power_factor_per_cm3": {"300 K": 1e+21, "600 K": 1e+21, "900 K": 1e+21}, "seebeck_coefficient_at_that_power_factor_microvolt_per_K": {"300 K": 162, "600 K": 234, "900 K": 274}, "gap_of_these_bands_eV": 2.73}, "ground_state": {"method": "r²SCAN", "program": "dft", "energy_above_hull_meV_per_atom": 27, "magnetic_order": "none"}, "notes_on_the_results": {"notes": ["The bands have a gap of 2.73 eV, against a gap of 2.74 eV without spin–orbit coupling.", "Within 0.3 eV of their top, the valence bands have maxima at Γ (one valley), at Γ (one valley, 0.03 eV lower), at Γ (one valley, 0.18 eV lower), at A (one valley, 0.23 eV lower) and further off at other points. Valleys with a barrier of under 15 meV between them count as one.", "The highest power factor is sought among the dopings of 10¹⁷ to 10²¹ per cm³ that give the coefficient the carriers' own sign, and leave the Fermi level within 0.5 eV of the gap. At 300, 600 and 900 K it is still rising at one of those limits.", "The remaining notes are on the crystal's structure and ground state.", "The crystal lies 27 meV per atom above another structure of this formula, a measured one (COD 1540012) in space group Pnma."]}, "run_times": {"this_property": ["r²SCAN+SOC single point with band energies, 3 runs (12 atoms, 4×4×4 k-mesh): from 10 s (bands at 18 k-points) to 19 s (bands at 57 k-points) on 16 vCPUs (AMD EPYC), summing to 43 s.", "BoltzTraP2, band interpolation and Boltzmann transport (12 atoms, 20 bands, 93 irreducible k-points): 8 s on 4 vCPUs (Intel Xeon).", "BoltzTraP2, band interpolation and search for valleys (12 atoms, 20 bands, 93 irreducible k-points): 3 s on 4 vCPUs (Intel Xeon).", "Together these used 12 vCPU-minutes."]}}